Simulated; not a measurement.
{"formula": "NiIr8", "space_group": "I4/mmm", "property": "electric field gradients and quadrupole couplings", "method": {"name": "r²SCAN", "program": "our DFT code", "known_error": "These runs use's own PAW data, which differ from the ground state's."}, "notes": ["The gradients are for atoms at rest. Vzz is the tensor's principal value of largest size. A coupling is the size of eQVzz/h, for the isotope's tabulated quadrupole moment Q (Stone, IAEA, INDC(NDS)-0833, 2021). A site's number counts its element's sites in the structure's order.", "Spin–orbit coupling is left out, which can move the gradients at and beside Ir. In our tests it moved some heavy elements' by next to nothing, and Bi's in Bi₂Se₃ by over half."], "caution": "Some of these results are doubtful; see the notes after them.", "structure": {"cell": {"a": 8.09, "c": 3.816}, "sites": [["Ni", "2a", 0, 0, 0], ["Ir", "8h", 0.3329, 0.3329, 0], ["Ir", "8i", 0.3329, 0, 0]], "relaxed_in": "r²SCAN", "starting_structure": "a calculated one from the Alexandria database"}, "values": {"sites": {"Ni": {"Vzz_1e21_V_per_m2": -0.25, "asymmetry": 0.0, "isotope": "61Ni", "quadrupole_coupling_size_MHz": 0.967, "highest_NQR_line_MHz": 0.483}, "Ir1": {"Vzz_1e21_V_per_m2": -6.84, "asymmetry": 0.41, "Vzz_axis": "at right angles to c", "isotope": "191Ir", "quadrupole_coupling_size_MHz": 135, "highest_NQR_line_MHz": 69.3}, "Ir2": {"Vzz_1e21_V_per_m2": 5.01, "asymmetry": 0.53, "Vzz_axis": "at right angles to c (along its bonds to Ir and Ni)", "isotope": "191Ir", "quadrupole_coupling_size_MHz": 98.9, "highest_NQR_line_MHz": 51.7}}}, "ground_state": {"method": "r²SCAN", "program": "our DFT code", "energy_above_hull_meV_per_atom": 33, "magnetic_order": "none", "kind_of_order_is_decided_in_this_method": false}, "notes_on_the_results": {"notes": ["By Löwdin's projections in our DFT code, Ir1's d orbitals hold 7.86 electrons, and dxy + dx²−y² − (dxz + dyz)/2 − dz² is 0.00, with z along the axis of Vzz; Ir2's d orbitals hold 7.88 electrons, and dxy + dx²−y² − (dxz + dyz)/2 − dz² is 0.00, with z along the axis of Vzz. These counts move charge from anions to cations, so they compare only between sites with like neighbours, and to about 0.03 electron. A positive imbalance makes Vzz more positive, but uneven p orbitals, which aren't counted, often outweigh it.", "The gradient at Ir1 and Ir2 is less sure than the known error says.", "The gradient at Ni is less sure than the known error says. In our repeats of gradients over 0.3 × 10²¹ V/m² that passed our other checks, our DFT code's and VASP's sizes differed by over a quarter at 17 of 48 sites of Ni, against 4% of the sites of most other elements.", "At Ni, a coarser mesh of k-points may change the gradient by up to a quarter, or by 0.04 × 10²¹ V/m² where it is small."]}, "run_times": {"this_property": ["Our DFT code, r²SCAN single point with electric field gradients (9 atoms, 3,000 k-points): 1.9 min on 4 vCPUs (Intel Xeon).", "Our DFT code, r²SCAN single point with electric field gradients on a coarser k-mesh as a check (9 atoms, 1,536 k-points): 30 s on 4 vCPUs (Intel Xeon).", "Our DFT code, r²SCAN single point (9 atoms, 648 k-points): 32 s on 4 vCPUs (AMD EPYC).", "Together these used 12 vCPU-minutes."]}}